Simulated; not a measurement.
{"formula": "Li8Nb2O9", "space_group": "P-1", "property": "point defect", "of": {"defect": "interstitial H"}, "method": {"name": "DD-RSH-CAM supercell at one k-point, with the atoms held where r²SCAN left them after a search in PBEsol, and corrected for its size", "program": "VASP 6.6.1, with our DFT code for the band gap and the permittivities, and pydefect 0.10.1 for the correction", "known_error": "Hydrogen's levels were 0.13 eV from measured ones on average in eight semiconductors, though in wide gaps it came out deep where a shallow state is also seen."}, "notes": ["Charges from +1 to −1 were calculated, in a supercell of 152 atoms whose images lie 8.8 Å apart. There, at one mean-value k-point, away from Γ, VASP relaxed ten defect structures with PBEsol, and then, with r²SCAN, the best at each charge that the defect held. A relaxation stops, often at its first step in the second functional, once it is predicted to gain under 4 meV more in the first or 8 meV in the second, and that gain is counted. One that runs out of steps may have up to 50 meV left. The size correction (after Kumagai and Oba) uses a static permittivity of 18 to 21 by axis.", "VASP then ran DD-RSH-CAM on four of the defect's structures and on the perfect cell, with the atoms held. Those are the states that were stable in r²SCAN or might become so, and the hybrid hasn't tested any other charge. The valence-band top is the perfect cell's highest level, moved by r²SCAN's step from its k-point to the true top, and the gap of 6.6 eV is DD-RSH-CAM's by our DFT code. DD-RSH-CAM's share of exact exchange falls from 100% at short range to 27% at long range, which is the inverse of the crystal's electronic permittivity, and is half way between at 0.4 Å. Where a band edge is made of d levels whose shell isn't full, DD-RSH-CAM's gap can be far too wide: by 1 to 3 eV in the monoxides from MnO to NiO (Liu et al., 2020, J. Phys.: Condens. Matter 32, 015502). In our tests it is 0.7 eV too wide in TiO₂, whose shell is empty, and in LiCoO₂, whose cobalt has no moment, it is 6.5 eV where HSE06 gives 4.2.", "The exact exchange is cut off at 7.0 Å, the radius of a sphere of the supercell's volume, but the nearest images lie only 8.8 Å apart. A bond's or an ion's electrons spread over an Å or two, so they partly exchange with their own copies, which lowers the valence band, and can put a level in DD-RSH-CAM too high in the gap by perhaps 0.2 eV.", "Only its likeliest places were calculated, so a lower one may have been missed.", "The remaining notes are on the crystal's structure and ground state.", "In a wide-gap oxide of Ti, V, Nb, Ta, Mo or W, the gap in r²SCAN is typically 0 to 15% below the measured edge of absorption, by our tests."], "caution": "Some of these results are doubtful; see the notes after them.", "structure": {"cell": {"a": 5.845, "b": 8.763, "c": 15.144, "alpha": 87.15, "beta": 79.16, "gamma": 70.65}, "sites": [["Li", "2i", 0.0216, 0.1257, 0.0429], ["Li", "2i", 0.0672, 0.6216, 0.462], ["Li", "2i", 0.0913, 0.8776, 0.7368], ["Li", "2i", 0.0957, 0.4083, 0.1429], ["Li", "2i", 0.1705, 0.6239, 0.2383], ["Li", "2i", 0.1751, 0.8702, 0.5372], ["Li", "2i", 0.2056, 0.3732, 0.9605], ["Li", "2i", 0.2445, 0.909, 0.3459], ["Li", "2i", 0.2856, 0.6274, 0.0498], ["Li", "2i", 0.2897, 0.3758, 0.7625], ["Li", "2i", 0.3297, 0.1289, 0.4456], ["Li", "2i", 0.3684, 0.8394, 0.1599], ["Li", "2i", 0.416, 0.3789, 0.5235], ["Li", "2i", 0.4395, 0.8771, 0.9781], ["Li", "2i", 0.4496, 0.1246, 0.261], ["Li", "2i", 0.4741, 0.6589, 0.6483], ["Nb", "2i", 0.0065, 0.3735, 0.3498], ["Nb", "2i", 0.1413, 0.1245, 0.8565], ["Nb", "2i", 0.2426, 0.1274, 0.6385], ["Nb", "2i", 0.3924, 0.6237, 0.8553], ["O", "2i", 0.0229, 0.3555, 0.8567], ["O", "2i", 0.0367, 0.1369, 0.5546], ["O", "2i", 0.0422, 0.8739, 0.2523], ["O", "2i", 0.1005, 0.6342, 0.9404], ["O", "2i", 0.1034, 0.3764, 0.6574], ["O", "2i", 0.1302, 0.1431, 0.3436], ["O", "2i", 0.1462, 0.8877, 0.0629], ["O", "2i", 0.193, 0.6235, 0.7494], ["O", "2i", 0.2053, 0.3842, 0.4365], ["O", "2i", 0.2638, 0.8731, 0.8429], ["O", "2i", 0.2775, 0.6142, 0.5593], ["O", "2i", 0.3094, 0.3725, 0.2471], ["O", "2i", 0.3401, 0.113, 0.9437], ["O", "2i", 0.359, 0.8961, 0.643], ["O", "2i", 0.4217, 0.364, 0.0563], ["O", "2i", 0.4238, 0.1251, 0.7506], ["O", "2i", 0.4747, 0.8575, 0.441], ["O", "2i", 0.4882, 0.6059, 0.1558]], "relaxed_in": "r²SCAN", "starting_structure": "a calculated one from the Materials Project"}, "values": {"stable_charges": null, "transition_levels": null}, "ground_state": {"method": "r²SCAN", "program": "our DFT code", "energy_above_hull_meV_per_atom": 0, "magnetic_order": "none"}, "notes_on_the_results": {"notes": ["Its levels in DD-RSH-CAM aren't settled, since the exact exchange reaches too far for a supercell of this shape.", "Counting from the valence-band top, the study from r²SCAN's energies, in HSE06's gap of 4.9 eV, has (+1/−1) at 3.39 eV. That puts (+1/−1) 1.55 eV below HSE06's conduction-band bottom.", "These further numbers aren't settled. By DD-RSH-CAM's own states, at +1, 0 and −1, (+1/−1) lies 1.84 eV below the conduction-band bottom, and the metastable (+1/0) lies 1.36 eV below the conduction-band bottom."]}, "run_times": {"this_property": ["Our DFT code, r²SCAN DFPT permittivity and Born charges with their ground state (76 atoms, 16 k-points, further k-points of its own for the field's response): 32 s on 16 vCPUs (AMD EPYC).", "Our DFT code, RPA@r²SCAN dielectric matrix at one q-point with its ground state (76 atoms, 2 k-points, 2,998 empty bands, 100 eV screening cutoff): 10 min on 16 vCPUs (Intel Xeon).", "Our DFT code, DD-RSH-CAM single point (76 atoms, 12 k-points): 4.4 min on 32 vCPUs (Intel Xeon).", "Our DFT code, DD-RSH-CAM's screened stand-in single point with band energies (76 atoms, 12 k-points, bands at 3 k-points): 7.0 min on 32 vCPUs (Intel Xeon).", "Our DFT code, r²SCAN single point (76 atoms, 16 k-points): 25 s on 4 vCPUs (Intel Xeon 6975P-C).", "Our DFT code, HSE06 single point with band energies (76 atoms, 12 k-points, bands at 3 k-points): 5.0 min on 32 vCPUs (Intel Xeon).", "Our DFT code, r²SCAN single point with band energies (76 atoms, 30 k-points, bands at 4 k-points): 11 s on 16 vCPUs (AMD EPYC).", "Our DFT code, r²SCAN DFPT Γ-point phonons, permittivity and Born charges with their ground state (76 atoms, 16 k-points, further k-points of its own for the field's response): 13 s on one H100 GPU.", "pydefect, finite-size charge corrections, 16 runs: 2 to 12 s each on 4 vCPUs, summing to 58 s.", "Its runs, timed or not, include those on the perfect crystal, and the semilocal search for the defect's structures."]}}